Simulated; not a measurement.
{"formula": "AgCd2TeO6", "space_group": "P1", "property": "magnetic ground state among collinear orders", "method": {"name": "r²SCAN", "program": "dft", "known_error": "On insulators without a U in our tests, it told rightly whether a magnet has a net moment or is an antiferromagnet in 124 of 135, missed measured ordered moments by 0.4 μB on average, and gave an order to 9 of 22 that really have none. Its competing phases and elements may have used any of our builds. Put on one zero, their energies agreed within 0.13 meV per atom in nine of ten, but about one magnetic run in fifty ended in another state."}, "notes": ["The moments are spins alone, and a site's is that within a sphere whose radius is about 0.4 of its atom's shortest bond.", "A label such as O2 counts that element's sites, in the structure's order.", "The values with spin–orbit coupling rest on a further run, with no atom moved and the spins started along c. All the others leave it out."], "caution": "Some of these results are doubtful; see the notes after them.", "values": {"magnetic_order": "antiferromagnetic", "kind_of_order_is_decided_in_this_method": true, "net_moment_μB_per_formula_unit": 0.0, "site_moments_μB": {"Ag": [0.43, -0.43], "O2": [0.08, -0.08], "O3": [0.1, -0.1], "O4": [0.08, -0.08], "O5": [0.13, -0.13]}, "with_spin_orbit": {"sizes_of_spin_moments_μB": {"Ag": 0.43}}, "without_it_on_the_same_k_points": {"sizes_of_spin_moments_μB": {"Ag": 0.43}}, "list_of_orders": [{"order": "the ground state's order (spins opposed in none of the Ag–Ag pairs at 5.37 Å, all at 5.54 Å and all at 5.72 Å)", "energy_meV_per_magnetic_atom": -6.9}, {"order": "spins opposed in none of the Ag–Ag pairs at 5.37 Å, all at 5.54 Å and none at 5.72 Å", "energy_meV_per_magnetic_atom": -5.3}, {"order": "spins opposed in all of the Ag–Ag pairs at 5.37 Å, all at 5.54 Å and all at 5.72 Å", "energy_meV_per_magnetic_atom": -3.9}, {"order": "spins opposed in all of the Ag–Ag pairs at 5.37 Å, all at 5.54 Å and none at 5.72 Å", "energy_meV_per_magnetic_atom": -2.8}, {"order": "parallel spins", "energy_meV_per_magnetic_atom": 0}]}, "structure": {"cell": {"a": 5.366, "b": 5.542, "c": 5.72, "alpha": 116.54, "beta": 117.32, "gamma": 90.05}, "sites": [["Ag", "1a", 0, 0, 0], ["Cd", "1a", 0.2731, 0.8158, 0.5265], ["Cd", "1a", 0.7669, 0.3439, 0.543], ["Te", "1a", 0.4911, 0.4769, 0.9799], ["O", "1a", 0.1671, 0.2451, 0.5713], ["O", "1a", 0.248, 0.7046, 0.0883], ["O", "1a", 0.3863, 0.2288, 0.0961], ["O", "1a", 0.6066, 0.6946, 0.8382], ["O", "1a", 0.6936, 0.2069, 0.8232], ["O", "1a", 0.8189, 0.6689, 0.3835]], "relaxed_in": "r²SCAN", "starting_structure": "a calculated one from the Alexandria database"}, "ground_state": {"method": "r²SCAN", "program": "dft", "energy_above_hull_meV_per_atom": 49}, "notes_on_the_results": {"notes": ["By their coarse meshes of k-points, the list's energies can be several meV off.", "Spins are parallel out to 5.37 Å, and opposed in all of the Ag–Ag pairs at 5.54 Å and in all at 5.72 Å. The spins form alternating (0 1 −1) layers, 4.6 Å apart.", "This is the lowest state found from nine collinear starts. The list's distances and energies, per Ag, are from rougher runs with fewer k-points, on the structure relaxed from parallel spins. With the full k-points, and relaxed only where that promised a gain, this state lies 6.9 meV per Ag below parallel spins. Relaxing this order promised next to no gain, so its structure is the one to which the parallel start relaxed. The list leaves out further states, from −1.0 up.", "Without a U, the gap in r²SCAN of a compound with moments on an open d shell can be several times too narrow."]}}